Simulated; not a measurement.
{"formula": "Pu2O2S", "space_group": "P-3m1", "property": "magnetic ordering temperature, exchange couplings and magnons", "method": {"name": "r²SCAN fit to collinear orders' energies, with a classical Monte Carlo", "program": "The DFT code and UppASD 6.0.2", "known_error": "Our tests had too few crystals with such spins to give its error."}, "notes": ["These values belong to the calculated collinear order, which may well not be the real one, and another order would have others.", "The couplings are from the energies of collinear orders, with the relaxed crystal held. 22 runs were made, in cells of up to 20 atoms. The k-meshes have 50 to 243 points. The order's distortion, which is averaged out of the structure, is left out of these runs too. It lowers the calculated order, so the model can understate that order's stability and its ordering temperature.", "The Curie–Weiss temperature is much rougher than an ordering temperature, and can have the wrong sign where couplings compete.", "With the same couplings, quantum spins S would have mean-field and Curie–Weiss temperatures (S + 1)/S times as large as these classical ones.", "The remaining notes are on the crystal's structure and ground state.", "A partly filled 5f shell has several states in r²SCAN, and a calculation can end in one that is up to 0.1 eV per atom above the lowest, with another gap and another ranking of the magnetic orders.", "r²SCAN puts the filled 5f levels of plutonium too high and the empty ones too low, so the real gap may be much wider than r²SCAN's, as it was by 1.5 to 2 eV in our tests of three dioxides.", "The ground state's two gaps alone don't show whether spin–orbit coupling has inverted the bands.", "With spin–orbit coupling a gap in r²SCAN is usually too narrow, unless the bands are inverted, so it needn't be nearer the real one than the gap without.", "r²SCAN can choose the wrong magnetic order, or give one to a crystal that really has none."], "caution": "Some of these results are doubtful; see the notes after them.", "values": {"neel_temperature_K": null}, "structure": {"cell": {"a": 3.917, "c": 6.78}, "sites": [["Pu", "2d", "1/3", "2/3", 0.2791], ["O", "2d", "1/3", "2/3", 0.6251], ["S", "1a", 0, 0, 0]], "relaxed_in": "r²SCAN", "starting_structure": "a measured one from the Crystallography Open Database"}, "ground_state": {"method": "r²SCAN", "program": "dft", "energy_above_hull_meV_per_atom": 0, "magnetic_order": "antiferromagnetic"}, "notes_on_the_results": {"notes": ["The fit is too poor for any of the figures below to be given as a value. Such a misfit comes from couplings of more than two spins, from orbitals that are filled differently in different orders, or from longer couplings than could be fitted.", "They are fitted to E = −Σ J e·e over pairs of unit vectors, so a positive J favours parallel spins. There are 7 couplings, out to 6.8 Å, which take in those of longer bonds. Of the couplings, 5 are too small to tell from none, and taken as none. The fit misses the energies by 16 meV per spin, where those energies span 100 meV per spin. The spins are Pu 5.0 μB, by the orders' net moments. Spin–orbit coupling is left out, and the functional describes the f moments of Pu badly, so what follows may be far from the truth.", "The chief couplings in meV, each with the first atom's number of such neighbours and how their spins lie: Pu–Pu −8.3 (6 at 3.92 Å, 67% opposed), +15.0 (3 at 4.41 Å, half opposed).", "All of one atom's couplings add up to: Pu +16.7 meV. In such a sum each counts as positive where it favours this order. In the model, parallel spins lie 11 meV per spin above this order, with the structure held.", "Cooled in UppASD, the model ends in a spiral or canted state, 7.5 meV per spin below this order. That gain is 47.5% of the cooled state's energy. In that state the Pu–Pu pairs at 3.92 Å that are parallel in this order have a mean cosine of −0.05, and the Pu–Pu pairs at 4.41 Å that are opposed in this order have a mean cosine of −0.27. The gain is under twice what the fit misses its own energies by, so it doesn't show which state is really lower.", "In a classical Monte Carlo (UppASD) the cooled state orders at 8.6 K, against 123 K in mean field. That state isn't the collinear order that was calculated. In one direction its order has next to no stiffness, since its layers or chains are hardly coupled or since couplings cancel, and a lone layer or chain of such spins never quite orders. So the Monte Carlo's figure is only an estimate: the temperature at which the order spreads across the finite sample that was simulated, or across one of its layers. Whether and where the real crystal orders would depend on its anisotropy and on quantum fluctuations, which are left out. The Curie–Weiss temperature is −20 K.", "The remaining notes are on the crystal's structure and ground state.", "The ground state's moments on plutonium are the spins alone, without the orbital moments that spin–orbit coupling brings. The real moments on plutonium, and their order, may be quite different, or they may vanish.", "In its magnetic order, a distortion strains the crystal by up to 0.2% and shifts atoms by up to 0.05 Å, which is averaged out in the structure that is given."]}, "run_times": {"this_property": ["r²SCAN single point, 11 runs (20 atoms, spin-polarised): from 47 s (54 k-points) to 7.5 min (50 k-points) on 16 vCPUs (AMD EPYC), summing to 40 min.", "r²SCAN single point, 11 runs (spin-polarised): from 12 s (5 atoms, 243 k-points) to 4.0 min (10 atoms, 90 k-points) on 4 vCPUs (AMD EPYC), summing to 15 min.", "r²SCAN single point, with its SCF unconverged (20 atoms, 54 k-points, spin-polarised): 66 s on 16 vCPUs (AMD EPYC).", "UppASD, classical Heisenberg Monte Carlo temperature scan with the model's ground state (8 spins and 36 couplings per cell, supercells of some thousands of spins): 7.0 min on 16 vCPUs (AMD EPYC).", "Together these used 14 vCPU-hours."]}}